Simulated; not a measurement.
{"formula": "NbWSeS3", "space_group": "Pm", "property": "surface energy and work function", "of": {"face": "(0 0 1)", "terminations": ["Se, with S at 0.11 Å beneath it as cut", "S, with S at 0.09 Å and NbW at 1.57 Å beneath it as cut"]}, "method": {"name": "r²SCAN+rVV10 on a slab", "program": "dft", "known_error": "In our r²SCAN tests, work functions were 0.2 eV too low on average and up to 0.7 (37 faces of 16 crystals), and five elements' mean surface energies within 21% of measurement; compounds' are untested."}, "notes": ["The surface stress is rough: in our test on one face of a metal, it went from 0.8 to 1.9 N/m with the mesh and the thickness.", "Layers, chains or molecules can stay where they began, with forces under the limit, so the outer atoms' moves are unsure.", "The cut breaks no bond between nearest neighbours.", "The slab's two sides differ, so its energy and stress are their means, and any pair of numbers is in the order of the terminations.", "The slab is bare and stoichiometric. A learned potential (PET-OMat) chose its cut, and r²SCAN+rVV10 relaxed it from the crystal's own positions, with its middle held. A reconstruction may have been missed, and no other thickness was tried.", "The values leave out spin–orbit coupling."], "structure": {"cell": {"a": 5.713, "b": 3.295, "c": 6.476, "beta": 107.09}, "sites": [["Nb", "1a", 0, 0, 0], ["W", "1b", 0.4811, 0.5, 0.0006], ["Se", "1a", 0.7424, 0, 0.271], ["S", "1a", 0.5718, 0, 0.7607], ["S", "1b", 0.0772, 0.5, 0.747], ["S", "1b", 0.2454, 0.5, 0.2525]], "relaxed_in": "r²SCAN+rVV10", "starting_structure": "a calculated one, made by putting other elements into a structure from the Materials Project or the Crystallography Open Database and relaxing it with the learned potential PET-OMat", "slab": {"atoms": 18, "thickness_A": 18.6, "surface_cell": {"a": 3.29, "b": 5.71, "gamma": 90.0}}}, "values": {"mean_surface_energy_J_per_m2": 0.21, "cleavage_energy_meV_per_A2": 25.9, "work_function_eV": [5.8, 6.07], "mean_tensile_surface_stress_averaged_over_directions_N_per_m": -0.1, "outer_atoms_move_out_from_slab_middle_A": [{"Se": 0.01}, {"S": 0.01}]}, "ground_state": {"method": "r²SCAN+rVV10", "program": "dft", "energy_above_hull_meV_per_atom": 27, "magnetic_order": "none"}, "run_times": {"this_property": ["The learned potential PET-OMat, first guess at the structure, which DFT may not use (6 atoms): 15 s on 4 vCPUs (Intel Xeon).", "The learned potential PET-OMat, screening and relaxations of candidate slabs (at most 112 atoms, 14 faces): 2.7 min on 16 vCPUs (AMD EPYC).", "r²SCAN+rVV10 relaxation in a fixed cell (18 atoms, 77 k-points, cell with vacuum, 5 steps): 34 s on 16 vCPUs (Intel Xeon).", "r²SCAN+rVV10 single point, 2 runs: 47 s (18 atoms, 170 k-points, cell with vacuum) and 60 s (6 atoms, 1,870 k-points) on 16 vCPUs (Intel Xeon).", "Together these used 81 vCPU-minutes."]}}